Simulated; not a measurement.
{"formula": "MgVO(PO4)", "space_group": "P-1", "property": "orbital make-up of the electronic states", "method": {"name": "r²SCAN+U (U = 1 eV on V), with Löwdin's projections of the states", "program": "our DFT code", "known_error": "In our tests on eleven compounds of Cr to Ni, VASP's U, which acts on other orbitals than our DFT code's, gave the d states 1 to 9 points more of the valence edge, in one made the lowest empty state another band's, and moved the d states' centre up by up to 0.4 eV and the anion's p down by up to 0.6 in the five where those were compared, while another choice of orbitals often changes a share by 10 to 60% of itself."}, "notes": ["Our DFT code projects the states on free atoms' orbitals, made orthogonal by Löwdin's method, and our own script averages over energy, so counts and shares are approximate.", "A shell's centre is the mean energy of the middle 80% of its filled states, over all its element's atoms, and its marks are the means around their 10% and 90% points. Its count includes its share of the bonds, so a formally empty shell has one too.", "What a shell has below the lowest energy that is counted, as in the 2s bands of N, O and F, is left out, so its count can be short.", "Energies are from the valence-band top, and states are counted down to −12 eV. A shell may have gaps between its marks, so its centre is a mean and needn't be a level. Weight in a distant band can pull a mark far out, and the centre too.", "The U lowers the filled states of the shell that it acts on and raises the empty ones, so these figures depend on its size.", "The shares of the highest filled and the lowest empty state are means over any states that are degenerate with them. Those within 0.3 eV can differ, since a flatter band nearby can outweigh that state.", "The rest of the states lies in shells that aren't named, such as most elements' outer s, or in no orbital, as between the atoms. Most metals' empty p shells aren't projected on, so their neighbours' counts and shares take in part of that weight.", "The remaining notes are on the crystal's structure and ground state.", "In our tests on oxides, the gap in r²SCAN with a U missed measured ones by 0.5 eV on average, and was about as often too wide as too narrow.", "r²SCAN+U can choose the wrong magnetic order, or give one to a crystal that really has none."], "caution": "The crystal's structure or ground state is in some doubt; see the notes after the results.", "values": {"filled_shells": {"V 3d": {"electrons_per_atom": 3.1, "centre_eV": -2.55, "lower_mark_eV": -6.7, "upper_mark_eV": -0.2}, "P 3p": {"electrons_per_atom": 1.0, "centre_eV": -7.97, "lower_mark_eV": -8.7, "upper_mark_eV": -5.5}, "O 2p": {"electrons_per_atom": 5.1, "centre_eV": -5.29, "lower_mark_eV": -8.7, "upper_mark_eV": -3.0}}, "shares_within_0.3_eV_of_the_valence_band_top_percent": {"V 3d": 73, "O 2p": 24, "the rest": 3}, "shares_within_0.3_eV_of_the_conduction_band_bottom_percent": {"V 3d": 92, "O 2p": 7, "the rest": 1}, "shares_of_the_highest_filled_state_percent": {"V 3d": 70, "O 2p": 27, "the rest": 3}, "shares_of_the_lowest_empty_state_percent": {"V 3d": 95, "O 2p": 3, "P 3p": 1, "the rest": 1}, "other_spins_edge_below_the_valence_band_top_eV": 2.54, "other_spins_edge_above_the_conduction_band_bottom_eV": 1.31, "top_and_bottom_have_opposite_spins": false}, "structure": {"cell": {"a": 5.233, "b": 5.506, "c": 6.966, "alpha": 106.8, "beta": 107.02, "gamma": 97.64}, "sites": [["Mg", "2i", 0.2517, 0.6214, 0.2469], ["V", "1a", 0, 0, 0], ["V", "1b", 0, 0, 0.5], ["P", "2i", 0.3275, 0.6168, 0.7429], ["O", "2i", 0.1009, 0.9217, 0.2534], ["O", "2i", 0.1356, 0.6525, 0.8764], ["O", "2i", 0.242, 0.7294, 0.5633], ["O", "2i", 0.3259, 0.3239, 0.6506], ["O", "2i", 0.3678, 0.27, 0.1148]], "relaxed_in": "r²SCAN+U (U = 1 eV on V)", "starting_structure": "a calculated one from the Materials Project"}, "ground_state": {"method": "r²SCAN+U", "program": "our DFT code", "energy_above_hull_meV_per_atom": 40, "magnetic_order": "ferromagnetic", "kind_of_order_is_decided_in_this_method": false}, "notes_on_the_results": {"notes": ["The remaining notes are on the crystal's structure and ground state.", "The magnetic order is undecided, since the lowest states are too close to rank with confidence.", "The electrons with a U may settle in several states, and this is the lowest that a search found in this cell."]}, "run_times": {"this_property": ["Our DFT code, r²SCAN+U single point with density of states (16 atoms, 180 k-points, 1,188-point k-mesh for the density of states, spin-polarised): 1.8 min on 16 vCPUs (AMD EPYC)."]}}